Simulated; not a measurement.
{"film": "amorphous InGaZnO₄", "defect": "an oxygen vacancy", "method": "Plane-wave PAW DFT in VASP 6.6.1, with the potentials In_d, Ga_d_GW, Zn, O and H, at 450 eV, in a periodic amorphous cell of about 72 metal atoms, made self-consistent at the one k-point (¼, ¼, ¼). Each run begins with a rough one in PBEsol, which in a charged cell gives a BRMIX warning, as it starts from neutral atoms. Every run is a single point at a structure that r²SCAN relaxed in our DFT code, in a cell that a learned potential had quenched. A defect's structure is a minimum from a search about one site. It needn't be the lowest there, nor its charge the stable one. The cell has one defect for about 100 O, and a uniform background cancels any charge. Its O are matched to the perfect film's by the least movement, which also names any vacant site, and a distance from the defect is from the nearest of that site and its H. r²SCAN and LAK are meta-GGAs, and HSE06 is a screened hybrid. A quadrupole coupling, as NMR sees it, is C_Q = eQV_zz/h, where V_zz is the largest principal value in size of the electric field gradient at the nucleus, with the atoms at rest and no spin. η is that tensor's asymmetry, from 0 to 1, and near 1 the sign of C_Q means little. Q is 2.85783 for ²H, −25.58 for ¹⁷O, 772 for ¹¹⁵In, 107 for ⁷¹Ga and 122 for ⁶⁷Zn, in mb (Pyykkö, Mol. Phys. 116, 1328, 2018), the last good to 8%. The cores are frozen, so their polarisation is left out. The atoms described are any H, any hydroxyl's O, the nearest metal to any H on metal and, where electrons are trapped, the nearby metal or pair of metals whose spheres gain most s electrons in r²SCAN. Beside an H, those must also match the metals that hold the electrons in our DFT code. If that leaves no O or no metal, the most changed one is added, which is that within 4 Å whose 1s level the defect moves most, up or down. In, Ga and Zn count as bonded to O within 2.65, 2.35 and 2.5 Å, and to H within 2.45, 2.2 and 2.25, and H to O within 1.3.", "film's_making": "The film is modelled by 8 cubic, periodic and stoichiometric cells of 168 atoms, with no surface and no hydrogen of their own. A learned potential cooled each from a melt, at 10 K/ps from 1,900 to 700 K, at no pressure. r²SCAN relaxed the cells to zero pressure, though a cube keeps a shear stress of about 1 GPa, and aged them: it put a vacancy (neutral, and +2) or a proton at each O, or a hydride beside each metal atom, relaxed, undid that and relaxed again, and kept any form that was over 0.04 eV lower with no O–O or metal–metal bond. A wider search can still find lower ones. A sputtered or ALD film isn't made so, and its structure may differ.", "known_errors": "Against PySCF's r²SCAN with all electrons in 11 small molecules, the gradients at In, Ga and Zn were on average 10 to 12% too small with the usual potentials, and 2 to 4% with semicore ones, which free the next s and p shells. With either they were about 4% too small at O, and 3% too large at H. In four cells of amorphous InGaZnO₄, semicore potentials raised In's by 10%, Ga's by 9% and Zn's by 4%. No value here is corrected for that. In five defects' cells with the usual potentials, a cutoff of 600 eV or four k-points moved an element's in r²SCAN by under 1% on average. No larger cell was tried, and no second code has repeated a film.", "lab_check": "Against seven measured couplings of Zn, Ga and O in crystalline oxides and hydroxides, r²SCAN's median miss was 20%, which misses our bar of 15%, LAK's 20% and HSE06's 18%. r²SCAN's were 20 to 26% too small at three Ga, 43% at the one Zn, and up to 17% too large at three O. With semicore potentials, which we tried afterwards, its median miss was 18%. We found none at In or H, or in a film.", "series": "Quadrupole couplings: oxygen vacancies in amorphous InGaZnO₄", "cell": {"name": "cell 1, site 98", "atoms_with_no_defect": "In24 Ga24 Zn24 O96", "side_Å": 12.93, "film's_density_g/cm³": 5.84}, "charge": "0", "metals_about_the_vacant_site_in_the_perfect_film": "InGaZn", "atoms_within_4_Å_of_the_defect_or_described_below,_by_their_numbers_in_this_cell,_xyz_in_Å": "the vacant site: 0.00 0.00 0.00; Zn 59: 1.42 0.16 0.76; Ga 42: -0.01 0.76 -1.70; In 15: -0.57 -1.83 -0.23; Ga 31: -2.18 0.25 1.40; O 130: -2.50 -0.84 0.02; O 112: -0.89 -0.96 -2.36; O 158: 0.72 2.53 -0.70; O 140: -1.79 1.99 0.91; O 150: 0.92 1.81 2.09; Ga 41: -0.11 2.81 0.92; O 162: -1.69 1.64 -1.89; O 163: -1.22 -0.31 2.87; O 111: 3.02 0.84 -0.11; O 108: 1.19 -2.83 -0.78; O 124: 2.06 -1.06 2.17; O 96: -0.06 -3.08 1.77; O 165: 0.39 1.47 -3.39; In 4: 0.50 -1.86 3.35; Zn 53: -2.80 0.21 -2.70; O 125: 2.69 -0.17 -2.92; O 144: -1.94 -3.48 -0.01", "about_this_form": ["In r²SCAN this form's highest filled level lies 0.3 to 0.7 eV under the conduction edge. "], "nuclei": [{"nucleus": "¹⁷O of atom 144", "is": "the most changed O within 4 Å", "neighbours_(and_how_many_O_each_metal_has)": "Zn at 1.94 Å (4 O), Zn at 2.04 Å (4 O), In at 2.16 Å (5 O), In at 2.17 Å (6 O)", "from_the_defect_Å": 3.98, "in_the_perfect_film": "Zn at 1.97 Å (4 O), Zn at 2.03 Å (4 O), In at 2.11 Å (6 O), In at 2.19 Å (6 O)", "moved_from_there_Å": 0.12, "in_the_perfect_film_in_r²SCAN": {"C_Q_MHz": -2.95, "η": 0.1}, "C_Q_MHz": {"r²SCAN": -2.8, "LAK": -2.79, "HSE06": -2.88}, "η": {"r²SCAN": 0.12, "LAK": 0.16, "HSE06": 0.13}}, {"nucleus": "⁷¹Ga of atom 42", "is": "a metal with a share of the trapped electrons", "neighbours": "O at 1.88, 1.90, 2.05 and 2.16 Å; nearest metal Zn at 2.91 Å", "from_the_defect_Å": 1.86, "in_the_perfect_film": "O at 1.86, 1.88, 1.89, 2.09 and 2.11 Å; nearest metal Zn at 2.96 Å", "moved_from_there_Å": 0.11, "s_electrons_gained_in_r²SCAN": 0.06, "in_the_perfect_film_in_r²SCAN": {"C_Q_MHz": -26.6, "η": 0.21}, "C_Q_MHz": {"r²SCAN": -16.3, "LAK": -17.6, "HSE06": -17.1}, "η": {"r²SCAN": 0.11, "LAK": 0.13, "HSE06": 0.1}}], "other_atoms_within_4_Å": {"columns": "the atom (and its neighbours), its distance from the defect in Å, C_Q in MHz in the perfect film in r²SCAN, the same here in r²SCAN, LAK and HSE06, and η here in r²SCAN", "rows": ["Zn 59 (3 O, was 4 O) 1.62 15.3 14.0 14.7 15.1 0.37", "In 15 (5 O, was 6 O) 1.93 266 252 253 270 0.49", "Ga 31 (4 O) 2.60 18.9 -16.7 -16.7 -17.6 0.93", "O 130 (InGaZn, was InGaZn2) 2.64 -3.56 3.29 -3.07 3.38 0.93", "O 112 (InGa2Zn) 2.70 -3.41 -3.82 -3.58 -3.94 0.36", "O 158 (Ga3) 2.72 6.05 6.19 5.85 6.35 0.31", "O 140 (InGa2, was InGa2Zn) 2.83 3.98 4.48 4.30 4.63 0.59", "O 150 (In2GaZn) 2.91 1.75 -1.38 -1.30 -1.50 0.52", "Ga 41 (4 O) 2.96 -8.0 -10.6 -10.6 -11.0 0.65", "O 162 (In2GaZn) 3.02 -1.84 -2.17 -2.06 -2.23 0.25", "O 163 (In2GaZn) 3.13 -2.14 -1.61 -1.45 -1.71 0.27", "O 111 (InGaZn) 3.14 5.22 5.54 5.16 5.76 0.22", "O 108 (InGaZn) 3.17 5.27 5.15 4.75 5.36 0.88", "O 124 (In2Zn) 3.17 5.50 5.74 5.31 6.04 0.49", "O 96 (In3Zn) 3.55 -2.09 2.23 2.02 -2.47 0.99", "O 165 (InGaZn) 3.72 4.49 4.23 3.95 4.45 0.71", "In 4 (5 O) 3.86 266 352 348 369 0.38", "Zn 53 (5 O) 3.90 -19.9 -32.6 -33.1 -33.8 0.51", "O 125 (GaZn2) 3.97 3.90 4.05 3.67 4.25 0.80"]}, "run_times": ["r²SCAN ground state, with core levels and field gradients, in VASP, 2 runs (167 to 168 atoms): 577 to 1,270 s each on 16 vCPUs (AMD EPYC).", "LAK ground state, with core levels and field gradients, in VASP (167 atoms): 562 s on 16 vCPUs (AMD EPYC).", "HSE06 ground state, with core levels and field gradients, in VASP (167 atoms): 3,157 s on 16 vCPUs (Intel Xeon)."]}